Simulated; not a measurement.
{"formula": "Bi2Sn3Te6", "space_group": "R3m", "property": "electric field gradients and quadrupole couplings", "method": {"name": "r²SCAN+rVV10", "program": "dft", "known_error": "In our tests on 74 crystals, 83 quadrupole couplings of various elements lay typically 10% from the measured ones, and within 25% four times in five, though small ones can be far off."}, "notes": ["Spin–orbit coupling is left out, which can move the gradients at and beside Bi, Sn and Te. In our tests it moved some heavy elements' by next to nothing, and Bi's in Bi₂Se₃ by over half."], "caution": "Some of these results are doubtful; see the notes after them.", "structure": {"cell": {"a": 4.404, "c": 66.009}, "sites": [["Bi", "3a", 0, 0, 0], ["Bi", "3a", 0, 0, 0.2721], ["Sn", "3a", 0, 0, 0.4535], ["Sn", "3a", 0, 0, 0.5444], ["Sn", "3a", 0, 0, 0.7275], ["Te", "3a", 0, 0, 0.0846], ["Te", "3a", 0, 0, 0.188], ["Te", "3a", 0, 0, 0.3598], ["Te", "3a", 0, 0, 0.6365], ["Te", "3a", 0, 0, 0.8101], ["Te", "3a", 0, 0, 0.9128]], "relaxed_in": "r²SCAN+rVV10", "starting_structure": "a calculated one from the Alexandria database"}, "values": {"sites": null}, "ground_state": {"method": "r²SCAN+rVV10", "program": "dft", "energy_above_hull_meV_per_atom": 30, "magnetic_order": "none"}, "notes_on_the_results": {"notes": ["The gradients are for atoms at rest. Vzz is the tensor's principal value of largest size, in 10²¹ V/m², and η its asymmetry. C_Q is the size of eQVzz/h, for ²⁰⁹Bi, which has spin 9/2 and Q = −422 mb (arXiv:2503.19488). A site's number counts its element's sites in the structure's order. None is given as a value, since a gradient at Bi didn't settle.", "The gradient at Bi1 didn't settle, since its Vzz of about +3.12 changes by 0.79 on a coarser mesh of k-points.", "The gradient at Bi2 didn't settle, since its Vzz of about +1.88 changes by 0.62 on a coarser mesh of k-points.", "Vzz at other sites: Sn1 −4.53, Sn2 −4.91, Sn3 −4.42, Te1 −4.63, Te2 −7.62, Te3 +0.31, Te4 +9.41, Te5 −6.04, Te6 −2.07. Vzz at Te3 is unsure, since it changes much with the k-points.", "At another element's site that isn't called unsure, a coarser mesh of k-points may change the gradient by up to a quarter, or by 0.04 × 10²¹ V/m² where it is small.", "The remaining notes are on the crystal's structure and ground state.", "Another structure of this formula, one built by analogy with a form of Pb₃Bi₂Te₆, in space group R-3m, lies 27 meV per atom below the crystal.", "The ground state's bands, in r²SCAN+rVV10, touch or overlap only slightly, and that functional can close a real gap."]}, "run_times": {"this_property": ["r²SCAN+rVV10 single point with electric field gradients, 2 runs (11 atoms, 800 eV cutoff): 60 s (242 k-points) and 83 s (529 k-points) on 16 vCPUs (AMD EPYC)."]}}